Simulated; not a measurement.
{"conductor": "W (bcc)", "boundary": "Σ29 (520)[001] symmetric tilt boundary", "disorientation_deg": 43.6, "series": ["The resistance of grain boundaries in W (bcc): symmetric tilt about [001]", "The resistance of the Σ29 (520)[001] symmetric tilt boundary in cubic conductors"], "method": "Landauer transmission at zero bias between two semi-infinite perfect crystals, from plane-wave PAW DFT in our DFT code, in r²SCAN, PBEsol, LAK (the meta-GGA of Lebeda, Aschebrock and Kümmel) and PBEsol+SOC (with spin–orbit coupling), all on one structure. The junction's potential comes from a slab of 168 atoms, with about 15 Å or more of each crystal, k-points that span 38 Å or more, a Gaussian smearing of 0.1 eV and no search for lower electronic states. Each crystal's potential comes from a bulk run of its own. The plane waves fade out smoothly around 330 eV in r²SCAN, 330 eV in PBEsol, 570 eV in LAK and 330 eV in PBEsol+SOC. The conductance per area, G, is averaged over the electrons' energies at 300 K, with the atoms at rest, and is summed over 872 inequivalent k-points in r²SCAN, which the program refined. With G₁ and G₂ the perfect crystals' ballistic conductances, the specific resistance is 1/G − (1/G₁ + 1/G₂)/2, a formula that takes the arriving electrons' directions to be randomised. 1 fΩ m² is 10⁻¹⁵ Ω m². In r²SCAN, PBEsol, LAK and PBEsol+SOC we left out the program's second self-consistent run, at 300 K and on refined k-points.", "structure_found_by": "The clean boundary is flat, ordered and at 0 K. 5,133 trials on interatomic potentials, ranked by the learned potential PET-MAD, proposed its forms. r²SCAN relaxed the best in a periodic bicrystal, whose boundaries are about 14 Å apart, and this is the lowest that ended soundly, or the simplest that ties with it. It was then set between two perfect crystals at r²SCAN's lattice, which were held at the offset of that bicrystal's grains, and r²SCAN relaxed the 20 Å between them again, in a slab with about 7 Å or more of each.", "tests": "On 15 ordered grain boundaries in 11 conductors, 25 Å of each crystal in the slab changed the resistance by at most 0.5%. Relaxing a region about 10 Å thicker around each of those boundaries changed its resistance by at most 2%. As a second code, SIESTA with TBtrans repeated 200 of our smaller ordered boundaries in PBEsol, on the same structures and by the same formula. Of those, 95 had a guest, and 183 were drawn at random. It gave no result on 2 more. Our DFT code's whole resistance differed from SIESTA's by a median 1.3%, and by at most 20%.", "lab_check": "This method missed its lab check. As a share of what measured polycrystals show for each boundary crossed, which is itself uncertain by up to twofold, the median resistance of clean coincidence boundaries was about 90% in Al, 20% in Cu and 20% in Ni. Against less certain measurements it was about 50% in Au and 80% in Mo. Aluminium's coherent twin resisted 9 times as much as in its one measurement, in each of two programs. Earlier studies by this method missed too, as real boundaries in bulk metals resisted more than the calculated ones.", "doubts": ["Some of these results are doubtful; see the notes after them."], "results": {"r²SCAN": {"specific_resistance_fOhm_m2": 1.47, "conductance_per_fOhm_m2": 0.3813, "perfect_crystal's_ballistic_conductance_per_fOhm_m2": 0.864, "percent_of_channels_reflected": 55.9, "program's_estimate_of_the_k_sum's_error_in_the_conductance_percent": 0.7}, "PBEsol": {"specific_resistance_fOhm_m2": 1.33, "conductance_per_fOhm_m2": 0.419, "perfect_crystal's_ballistic_conductance_per_fOhm_m2": 0.946, "percent_of_channels_reflected": 55.7, "program's_estimate_of_the_k_sum's_error_in_the_conductance_percent": 0.7}, "LAK": {"specific_resistance_fOhm_m2": 1.72, "conductance_per_fOhm_m2": 0.3296, "perfect_crystal's_ballistic_conductance_per_fOhm_m2": 0.759, "percent_of_channels_reflected": 56.6, "program's_estimate_of_the_k_sum's_error_in_the_conductance_percent": 0.7}, "PBEsol+SOC": {"specific_resistance_fOhm_m2": 1.55, "conductance_per_fOhm_m2": 0.3581, "perfect_crystal's_ballistic_conductance_per_fOhm_m2": 0.802, "percent_of_channels_reflected": 55.3, "program's_estimate_of_the_k_sum's_error_in_the_conductance_percent": 0.7}}, "range_across_methods_as_percent_of_their_mean": 25.5, "resistivity_that_one_such_boundary_across_a_line_every_10_nm_would_add_uOhm_cm": {"r²SCAN": 14.7, "PBEsol": 13.3, "LAK": 17.2, "PBEsol+SOC": 15.5}, "copper_calculated_likewise": {"boundary": "Σ5 (210)[001] symmetric tilt boundary", "specific_resistance_fOhm_m2": {"r²SCAN": 0.142, "PBEsol": 0.14, "LAK": 0.146}, "this_boundary's_over_that": {"r²SCAN": 10, "PBEsol": 9.5, "LAK": 12}}, "the_boundary": {"about": "In r²SCAN, for the clean boundary in the periodic bicrystal. A bond joins atoms within 3.83 Å. An atom is disturbed if its neighbours lie, as a root mean square, over a tenth of the shortest bond from their places in either grain.", "lattice_constants_A": [3.169, 3.169, 3.169], "energy_J_m2": 2.83, "excess_volume_A3_per_A2": 0.35, "repeat's_area_A2": 54.1, "the_boundary's_plane_is": "no mirror or glide plane", "disturbed_atoms_per_nm2": 33.3, "net_bonds_missing_per_nm2": 14.8, "shortest_distances_A": {"bicrystal": {"W–W": 2.51}, "bulk": {"W–W": 2.74}}}, "its_electrons": {"method": "r²SCAN", "percent_reflected_at_0.15_eV_below_the_Fermi_level_at_it_and_0.15_eV_above": [56, 56, 56], "least_and_most_Bader_charge_e": {"between_the_crystals": {"W": [-0.11, 0.11]}, "in_the_lower_crystal": {"W": 0.0}}}, "structure": {"repeat_in_the_plane_A": [[3.169, 0.0, 0.0], [0.0, 17.0655, 0.0]], "lower_crystal": {"fills_the_heights_below_A": 4.002, "vectors_A": [[3.169, 0.0, 0.0], [0.0, 17.0655, 0.0], [-1.5845, -5.002, 0.2942]], "atoms_A": [["W", 1.86, 6.767, 6.798]]}, "atoms_between_A": [["W", 0.276, 0.585, 4.15], ["W", 1.858, 12.659, 4.439], ["W", 0.277, 7.649, 4.73], ["W", 1.864, 2.64, 5.038], ["W", 0.275, 14.717, 5.336], ["W", 1.858, 9.712, 5.611], ["W", 0.279, 4.698, 5.907], ["W", 1.864, 16.771, 6.227], ["W", 0.275, 11.773, 6.496], ["W", 1.859, 6.761, 6.784], ["W", 0.282, 1.757, 7.111], ["W", 1.854, 13.839, 7.392], ["W", 0.275, 8.819, 7.66], ["W", 1.864, 3.813, 7.968], ["W", 0.276, 15.895, 8.308], ["W", 1.853, 10.888, 8.541], ["W", 0.28, 5.876, 8.833], ["W", 1.87, 0.87, 9.187], ["W", 0.259, 12.955, 9.44], ["W", 1.862, 7.935, 9.708], ["W", 0.304, 2.963, 10.038], ["W", 1.844, 15.007, 10.36], ["W", 0.274, 9.973, 10.569], ["W", 1.845, 5.02, 10.884], ["W", 0.291, 0.005, 11.297], ["W", 1.842, 12.056, 11.452], ["W", 0.319, 7.031, 11.785], ["W", 2.013, 2.152, 12.04], ["W", 0.199, 14.079, 12.442], ["W", 1.84, 9.068, 12.638], ["W", 3.126, 4.57, 13.213], ["W", 1.726, 16.046, 13.34], ["W", 0.327, 11.12, 13.385], ["W", 1.258, 2.588, 14.394], ["W", 3.028, 7.513, 14.439], ["W", 1.627, 13.103, 14.566], ["W", 2.914, 0.535, 15.141], ["W", 1.385, 5.546, 15.337], ["W", 2.741, 10.684, 15.739], ["W", 1.265, 15.564, 15.994], ["W", 2.911, 3.524, 16.327], ["W", 1.294, 8.538, 16.482], ["W", 2.909, 13.553, 16.894], ["W", 1.311, 1.441, 17.21], ["W", 2.91, 6.474, 17.419], ["W", 1.28, 11.496, 17.74], ["W", 2.891, 16.468, 18.071], ["W", 1.325, 4.422, 18.339], ["W", 2.884, 9.403, 18.592], ["W", 1.304, 14.409, 18.946], ["W", 2.9, 2.355, 19.238], ["W", 1.309, 7.362, 19.471], ["W", 2.89, 12.346, 19.811], ["W", 1.309, 0.286, 20.119], ["W", 2.899, 5.306, 20.387], ["W", 1.302, 10.289, 20.668], ["W", 2.894, 15.294, 20.995], ["W", 1.309, 3.24, 21.282], ["W", 2.889, 8.238, 21.552], ["W", 1.305, 13.231, 21.872], ["W", 2.896, 1.179, 22.168], ["W", 1.31, 6.184, 22.443], ["W", 2.89, 11.173, 22.741], ["W", 1.307, 16.182, 23.048], ["W", 2.895, 4.126, 23.34], ["W", 1.309, 9.118, 23.629]], "upper_crystal": {"fills_the_heights_above_A": 23.776, "vectors_A": [[-3.169, 0.0, 0.0], [0.0, -17.0655, 0.0], [1.5845, 5.002, 0.2942]], "atoms_A": [["W", 1.309, 10.298, 20.687]]}}, "notes_on_the_results": {"doubts": ["In the transmission's longer slab r²SCAN leaves a force of 0.12 eV/Å on a relaxed atom."]}, "run_times": ["r²SCAN relaxation between two leads, in our DFT code (114 atoms): 16 s on one H100.", "r²SCAN transmission in our DFT code (168 atoms): 427 s on one H100.", "PBEsol transmission in our DFT code (168 atoms): 447 s on one H100.", "LAK transmission in our DFT code (168 atoms): 467 s on one H100.", "PBEsol+SOC transmission in our DFT code (168 atoms): 2,202 s on one H100."]}